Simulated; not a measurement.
{"formula": "Mg2Rh9Zn", "space_group": "P4/mmm", "property": "electric field gradients and quadrupole couplings", "method": {"name": "r²SCAN", "program": "dft", "known_error": "In our tests on 74 crystals, 83 quadrupole couplings of various elements lay typically 10% from the measured ones, and within 25% four times in five, though small ones can be far off."}, "notes": ["The gradients are for atoms at rest. Vzz is the tensor's principal value of largest size. A coupling is the size of eQVzz/h, for the isotope's tabulated quadrupole moment Q (Stone, IAEA, INDC(NDS)-0833, 2021). A site's number counts its element's sites in the structure's order."], "caution": "Some of these results are doubtful; see the notes after them.", "structure": {"cell": {"a": 3.822, "c": 11.515}, "sites": [["Mg", "2g", 0, 0, 0.332], ["Rh", "1c", 0.5, 0.5, 0], ["Rh", "2e", 0, 0.5, 0.5], ["Rh", "2h", 0.5, 0.5, 0.3313], ["Rh", "4i", 0, 0.5, 0.1625], ["Zn", "1a", 0, 0, 0]], "relaxed_in": "r²SCAN", "starting_structure": "a calculated one from the Alexandria database"}, "values": {"sites": {"Mg": {"Vzz_1e21_V_per_m2": 0.0}, "Rh1": {"Vzz_1e21_V_per_m2": null}, "Rh2": {"Vzz_1e21_V_per_m2": -1.38, "asymmetry": 0.61}, "Rh3": {"Vzz_1e21_V_per_m2": -1.92, "asymmetry": 0.0}, "Rh4": {"Vzz_1e21_V_per_m2": null}, "Zn": {"Vzz_1e21_V_per_m2": -0.18, "asymmetry": 0.0, "Vzz_axis": "along c", "isotope": "67Zn", "quadrupole_coupling_size_MHz": 0.524, "highest_NQR_line_MHz": 0.157}}}, "ground_state": {"method": "r²SCAN", "program": "dft", "energy_above_hull_meV_per_atom": 85, "magnetic_order": "none"}, "notes_on_the_results": {"notes": ["In 10²¹ V/m², Vzz comes out as +0.32 (asymmetry 0.00) at Rh1 and −0.19 (asymmetry 0.33) at Rh4. That isn't given as a value, since it changes much with the k-points.", "At Mg, Vzz is under 0.005 in size, and is counted as zero.", "At Rh2 and Rh3, a coarser mesh of k-points may change the gradient by up to a quarter, or by 0.04 × 10²¹ V/m² where it is small."]}, "run_times": {"this_property": ["r²SCAN single point with electric field gradients (12 atoms, 1,152 k-points): 13 s on 16 vCPUs (AMD EPYC).", "r²SCAN single point with electric field gradients (12 atoms, 486 k-points): 35 s on 4 vCPUs (Intel Xeon).", "Together these used 5.8 vCPU-minutes."]}}